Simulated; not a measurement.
{"formula": "GaAl3N4", "space_group": "Cm", "property": "a calculation that gave no result", "of": {"calculation": "a search for hops in a learned potential", "settings": {"ion": "N", "by": "interstitial"}}, "method": {"name": "a search for hops in a learned potential, for the crystal as relaxed in r²SCAN", "program": "UPET 0.3.1, and the DFT code"}, "notes": ["The remaining notes are on the crystal's structure and ground state.", "The gap in r²SCAN is typically 20 to 30% too narrow, by our tests."], "caution": "Some of these results are doubtful; see the notes after them.", "structure": {"cell": {"a": 11.437, "b": 3.125, "c": 5.41, "beta": 118.23}, "sites": [["Ga", "2a", 0, 0, 0], ["Al", "2a", 0.2479, 0, 0.5825], ["Al", "2a", 0.4992, 0, 0.4999], ["Al", "2a", 0.7503, 0, 0.0836], ["N", "2a", 0.1937, 0, 0.1936], ["N", "2a", 0.4357, 0, 0.7633], ["N", "2a", 0.6886, 0, 0.6899], ["N", "2a", 0.9389, 0, 0.2791]], "relaxed_in": "r²SCAN", "starting_structure": "an ordered model of a disordered alloy, made by putting other elements into a structure from the Materials Project or the Crystallography Open Database and relaxing it with the learned potential PET-OMat"}, "ground_state": {"method": "r²SCAN", "program": "dft", "energy_above_hull_meV_per_atom": 5, "magnetic_order": "none"}, "notes_on_the_results": {"notes": ["No barrier is given for interstitial N, since the search in the learned potential failed to reach the saddle of a hop that may decide the barrier, and a second search, in PET-OMat, gave no sound path either. So DFT had no sound path to calculate. The search ran in the learned potential PET-MAD, in a supercell of 72 atoms that repeats every 9.4 Å, with the crystal's lattice held. The interstitial and its saddles were then relaxed again in a cell of 288 atoms (13.8 Å), whose energies are given. The potential has no notion of charge. The interstitial can rest in several forms. Form A is at (0.73, 0.15, 0.78), with 2 Al at 1.83 Å and 1 N at 1.33 Å. Form B, which is 0.02 eV higher, is at (0.65, 0.00, 0.75), with 2 Al at 1.84 Å and 1 N at 1.32 Å. Form C, which is 0.07 eV higher, is at (0.65, 0.50, 0.25), with 1 Al at 1.84 Å, 1 Ga at 1.89 Å and 1 N at 1.31 Å. Form D, which is 0.07 eV higher, is at (0.73, 0.50, 0.13), with 2 Al at 1.84 Å and 1 N at 1.31 Å. Energies are counted from the interstitial's lowest form. The interstitial's lowest hops are one from form A to form A, of 0.68 Å, with its saddle at 0.28 eV; one from form A to form B, of 0.68 Å, at 0.37 eV; one from form A to form C, of 2.67 Å, at 2.11 eV; one from form B to form C, of 2.71 Å, at 2.11 eV; one from form A to form A, in which 2 atoms move together, by 2.71 and 2.71 Å, at 2.33 eV. Of 40 candidate hops, 25 were followed to a saddle, and 12 of those proved to be several hops in a row. As the potential relaxes them, without DFT, the hops that it followed to a saddle cross the crystal along b at 2.11 eV, which is at best an upper limit. That figure doesn't count as a value. Halfway along, and roughly relaxed by the potential in the smaller cell, one hop whose saddle wasn't reached lies at 0.31 eV. The search broke down there, so that is no result. Its band had its highest image at 18.58 eV when given up, which is no result either. The search was then repeated with PET-OMat as the potential. As the potential relaxes them, without DFT, the hops that it followed to a saddle cross the crystal along b at 2.02 eV, which is at best an upper limit. That figure doesn't count as a value. Halfway along, and roughly relaxed by the potential in the smaller cell, one hop whose saddle wasn't reached lies at 0.23 eV. The search broke down there, so that is no result. Its band had its highest image at 16.35 eV when given up, which is no result either. Every barrier, place, length and energy here, but the perfect crystal's, comes from structures that the learned potential relaxed and DFT didn't. Fixed settings of the search for hops, unless a run says otherwise: BFGS relaxes the defect's forms to 0.015 eV/Å or for 150 steps, whichever comes first. A band starts with 5 to 9 images between its ends, and has springs of 1 eV/Å² and the improved tangent. FIRE moves it to 0.3 eV/Å or for 25 steps, and then, with its top image climbing and looser limits for the others, to 0.04 eV/Å or for 80 steps. A band that passes a resting place is split there. A top image that hasn't settled is then moved on its own, by BFGS. A hop is given up if its ends relax to other places, if over 0.12 eV/Å is left on its top image, or if an atom jumps over 2.2 Å between images. In a larger cell BFGS relaxes each form and saddle to 0.01 eV/Å or for 110 steps, with a saddle kept from moving along its band. Any band still running 120 minutes into the search is stopped, and so is any relaxation at 180 minutes. Within one search, any second potential only recalculates the energies, with no atom moved, and its figures aren't given here.", "In hindsight, the atoms don't move in step in the hop whose moves are 2.71 and 2.71 Å, though they're said to move together. At the top of its path, at least one of them has under a third of the fastest one's pace, for the length of its move."]}, "run_times": {"this_calculation": ["The learned potential PET-MAD, relaxations and nudged elastic bands for an interstitial's hops (73 atoms, at least 25 paths, minima and saddles relaxed again with 289 atoms): 98 min on 16 vCPUs (Intel Xeon).", "The learned potential PET-OMat, relaxations and nudged elastic bands for an interstitial's hops (73 atoms, at least 23 paths, minima and saddles relaxed again with 289 atoms): 2.0 h on 16 vCPUs (AMD EPYC).", "Together these used 58 vCPU-hours."]}}